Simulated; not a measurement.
{"series": "A free film of hexagonal (P-3m1) La2O3 with (11-20) faces, 8 layers of cations thick, at its crystal's own lattice, with both faces ended alike", "what_changes": "the ending", "about": "These values are gathered from the members' own records, and the series may have further members that aren't given here. A pair of members is compared in the methods that have both. The methods disagree on it if two put it in opposite orders, each by more than any stated margin, and it's otherwise too close to tell if one is within that margin. Signs are counted likewise. A percentage is null where the mean size is within the margin. Agreement between methods doesn't show that they're right.", "quantities": [{"quantity": "the film's gap, in eV", "methods_and_checks": [{"for": ["bare"], "about": "Single points, in VASP unless another code is named, on r²SCAN+rVV10 structures that the learned potential PET-MAD searched, at 0 K with static nuclei. One-shot HSE06 is HSE06's energy and levels on r²SCAN+rVV10's orbitals, without self-consistency. The crystals' ionisation energies in HSE06, one-shot or self-consistent, against 9 from photoemission on oxides and GaN: 7% off on average (our mark is 10%), and 3 are too large in size; the changes between them are 71% off (mark 50%), and 24 of 27 go the right way. This missed our marks. A search with twice the effort, from another seed, found a lower form, by over 0.02 J/m², in 0 of 40 bare films that keep their phase. The largest gain was 0.00 J/m², or 0% of their mean surface energy. The records give the forms so found, but a film with no such start may have missed as much. One-shot gaps are wider than self-consistent ones by 10% in TiO2, 32% in CeO2, and within 5% of them in our other compounds that had both."}, {"for": ["2 × (H2O taken up) on each face", "4 × (H2O taken up) on each face", "2 × (HF taken up) on each face"], "about": "Single points, in VASP unless another code is named, on r²SCAN+rVV10 structures that the learned potential PET-MAD searched, at 0 K with static nuclei. One-shot HSE06 is HSE06's energy and levels on r²SCAN+rVV10's orbitals, without self-consistency. The crystals' ionisation energies in HSE06, one-shot or self-consistent, against 9 from photoemission on oxides and GaN: 7% off on average (our mark is 10%), and 3 are too large in size; the changes between them are 71% off (mark 50%), and 24 of 27 go the right way. This missed our marks. A search with twice the effort, from another seed, found a lower form, by over 0.02 J/m², in 3 of 34 films with an ending or moved ions that keep their phase. The largest gain was 0.09 J/m², or 8% of their mean surface energy. The records give the forms so found, but a film with no such start may have missed as much. With hydrogen on the faces, the levels depend on which of several nearly tied arrangements is lowest. In 33 of our first 94 watered films with several forms, those within 0.1 eV of each other differed by over 0.5 eV in the vacuum's step, and by up to 1.9 eV, or 30% of an ionisation energy. One-shot gaps are wider than self-consistent ones by 10% in TiO2, 32% in CeO2, and within 5% of them in our other compounds that had both."}], "members": [{"member": "bare", "r²SCAN+rVV10": 3.17, "one-shot HSE06": 3.95, "HSE06": 3.79}, {"member": "2 × (H2O taken up) on each face", "r²SCAN+rVV10": 3.99, "one-shot HSE06": 4.79, "HSE06": 4.64}, {"member": "4 × (H2O taken up) on each face", "note": "Some of its molecules are on no cation, and its levels depend on how those are turned, so they aren't compared."}, {"member": "2 × (HF taken up) on each face", "r²SCAN+rVV10": 4.23, "one-shot HSE06": 5.15, "HSE06": 4.92}], "agreement": {"margin": 0.05, "all methods": {"on_each_member's_sign": {"agree": 3, "disagree": 0}, "on_each_pair's_order": {"agree": 3, "disagree": 0}}, "one-shot HSE06 against r²SCAN+rVV10": {"on_each_member's_sign": {"agree": 3, "disagree": 0}, "on_each_pair's_order": {"agree": 3, "disagree": 0}, "mean_difference": 0.833, "mean_absolute_difference_as_percent_of_the_mean_size": 21.9, "mean_absolute_difference_in_changes_between_members_as_percent_of_their_mean_size": 13.2}, "HSE06 against r²SCAN+rVV10": {"on_each_member's_sign": {"agree": 3, "disagree": 0}, "on_each_pair's_order": {"agree": 3, "disagree": 0}, "mean_difference": 0.653, "mean_absolute_difference_as_percent_of_the_mean_size": 17.2, "mean_absolute_difference_in_changes_between_members_as_percent_of_their_mean_size": 6.6}}}, {"quantity": "the crystal's ionisation energy through the film's faces, as their mean, in eV", "methods_and_checks": [{"for": ["bare"], "about": "Single points, in VASP unless another code is named, on r²SCAN+rVV10 structures that the learned potential PET-MAD searched, at 0 K with static nuclei. One-shot HSE06 is HSE06's energy and levels on r²SCAN+rVV10's orbitals, without self-consistency. The crystals' ionisation energies in HSE06, one-shot or self-consistent, against 9 from photoemission on oxides and GaN: 7% off on average (our mark is 10%), and 3 are too large in size; the changes between them are 71% off (mark 50%), and 24 of 27 go the right way. This missed our marks. A search with twice the effort, from another seed, found a lower form, by over 0.02 J/m², in 0 of 40 bare films that keep their phase. The largest gain was 0.00 J/m², or 0% of their mean surface energy. The records give the forms so found, but a film with no such start may have missed as much. One-shot gaps are wider than self-consistent ones by 10% in TiO2, 32% in CeO2, and within 5% of them in our other compounds that had both."}, {"for": ["2 × (H2O taken up) on each face", "4 × (H2O taken up) on each face", "2 × (HF taken up) on each face"], "about": "Single points, in VASP unless another code is named, on r²SCAN+rVV10 structures that the learned potential PET-MAD searched, at 0 K with static nuclei. One-shot HSE06 is HSE06's energy and levels on r²SCAN+rVV10's orbitals, without self-consistency. The crystals' ionisation energies in HSE06, one-shot or self-consistent, against 9 from photoemission on oxides and GaN: 7% off on average (our mark is 10%), and 3 are too large in size; the changes between them are 71% off (mark 50%), and 24 of 27 go the right way. This missed our marks. A search with twice the effort, from another seed, found a lower form, by over 0.02 J/m², in 3 of 34 films with an ending or moved ions that keep their phase. The largest gain was 0.09 J/m², or 8% of their mean surface energy. The records give the forms so found, but a film with no such start may have missed as much. With hydrogen on the faces, the levels depend on which of several nearly tied arrangements is lowest. In 33 of our first 94 watered films with several forms, those within 0.1 eV of each other differed by over 0.5 eV in the vacuum's step, and by up to 1.9 eV, or 30% of an ionisation energy. One-shot gaps are wider than self-consistent ones by 10% in TiO2, 32% in CeO2, and within 5% of them in our other compounds that had both."}], "members": [{"member": "bare", "r²SCAN+rVV10": 4.38, "one-shot HSE06": 5.09, "HSE06": 4.94}, {"member": "2 × (H2O taken up) on each face", "r²SCAN+rVV10": 4.9, "one-shot HSE06": 5.61, "HSE06": 5.51}, {"member": "4 × (H2O taken up) on each face", "note": "Some of its molecules are on no cation, and its levels depend on how those are turned, so they aren't compared."}, {"member": "2 × (HF taken up) on each face", "r²SCAN+rVV10": 5.18, "one-shot HSE06": 5.9, "HSE06": 5.77}], "agreement": {"margin": 0.05, "all methods": {"on_each_member's_sign": {"agree": 3, "disagree": 0}, "on_each_pair's_order": {"agree": 3, "disagree": 0}}, "one-shot HSE06 against r²SCAN+rVV10": {"on_each_member's_sign": {"agree": 3, "disagree": 0}, "on_each_pair's_order": {"agree": 3, "disagree": 0}, "mean_difference": 0.713, "mean_absolute_difference_as_percent_of_the_mean_size": 14.8, "mean_absolute_difference_in_changes_between_members_as_percent_of_their_mean_size": 1.3}, "HSE06 against r²SCAN+rVV10": {"on_each_member's_sign": {"agree": 3, "disagree": 0}, "on_each_pair's_order": {"agree": 3, "disagree": 0}, "mean_difference": 0.587, "mean_absolute_difference_as_percent_of_the_mean_size": 12.2, "mean_absolute_difference_in_changes_between_members_as_percent_of_their_mean_size": 6.2}}}, {"quantity": "the mean surface stress, in N/m", "methods_and_checks": [{"for": ["bare"], "about": "Single points, in VASP unless another code is named, on r²SCAN+rVV10 structures that the learned potential PET-MAD searched, at 0 K with static nuclei. One-shot HSE06 is HSE06's energy and levels on r²SCAN+rVV10's orbitals, without self-consistency. It hasn't been checked against measurements. A search with twice the effort, from another seed, found a lower form, by over 0.02 J/m², in 0 of 40 bare films that keep their phase. The largest gain was 0.00 J/m², or 0% of their mean surface energy. The records give the forms so found, but a film with no such start may have missed as much."}, {"for": ["2 × (H2O taken up) on each face", "4 × (H2O taken up) on each face", "2 × (HF taken up) on each face"], "about": "Single points, in VASP unless another code is named, on r²SCAN+rVV10 structures that the learned potential PET-MAD searched, at 0 K with static nuclei. One-shot HSE06 is HSE06's energy and levels on r²SCAN+rVV10's orbitals, without self-consistency. It hasn't been checked against measurements. A search with twice the effort, from another seed, found a lower form, by over 0.02 J/m², in 3 of 34 films with an ending or moved ions that keep their phase. The largest gain was 0.09 J/m², or 8% of their mean surface energy. The records give the forms so found, but a film with no such start may have missed as much."}], "members": [{"member": "bare", "r²SCAN+rVV10": 0.61}, {"member": "2 × (H2O taken up) on each face", "r²SCAN+rVV10": 0.94}, {"member": "4 × (H2O taken up) on each face", "note": "Some of its molecules are on no cation, and its levels depend on how those are turned, so they aren't compared.", "r²SCAN+rVV10": -0.45}, {"member": "2 × (HF taken up) on each face", "r²SCAN+rVV10": 0.96}]}, {"quantity": "the mean surface energy of its two faces, against free H2O at 0 K, in J/m²", "methods_and_checks": ["Single points, in VASP unless another code is named, on r²SCAN+rVV10 structures that the learned potential PET-MAD searched, at 0 K with static nuclei. One-shot HSE06 is HSE06's energy and levels on r²SCAN+rVV10's orbitals, without self-consistency. r²SCAN+rVV10's adsorption energies of water, with no vibrations, against 10 heats measured on oxides' powders: 39% off on average (our mark is 25%), and 10 are too large in size; the changes between them are 59% off (mark 50%), and 26 of 33 go the right way. This missed our marks. r²SCAN+rVV10's adsorption energies of water and ammonia, with no vibrations, against 6 from thermal desorption off single faces of TiO2 and MgO: 24% off on average (our mark is 25%), and 5 are too large in size; the changes between them are 40% off (mark 50%), and 6 of 6 go the right way. This met our marks. r²SCAN+rVV10's surface energies with water, against 7 measured on powders: 62% off on average (our mark is 25%), and 0 are too large in size; the changes between them are 92% off (mark 50%), and 13 of 17 go the right way. This missed our marks. A search with twice the effort, from another seed, found a lower form, by over 0.02 J/m², in 3 of 34 films with an ending or moved ions that keep their phase. The largest gain was 0.09 J/m², or 8% of their mean surface energy. The records give the forms so found, but a film with no such start may have missed as much."], "members": [{"member": "2 × (H2O taken up) on each face", "r²SCAN+rVV10": -0.025, "r²SCAN": -0.113, "PBEsol": -0.044, "LDA": -0.142, "one-shot HSE06": -0.088, "HSE06": -0.088}, {"member": "4 × (H2O taken up) on each face", "note": "Some of its molecules are on no cation, and its levels depend on how those are turned, so they aren't compared.", "r²SCAN+rVV10": -0.794, "r²SCAN": -0.807, "PBEsol": -0.833, "LDA": -1.182, "one-shot HSE06": -0.725}], "agreement": {"margin": 0.02, "all methods": {"on_each_member's_sign": {"agree": 2, "disagree": 0}, "on_each_pair's_order": {"agree": 1, "disagree": 0}}, "r²SCAN against r²SCAN+rVV10": {"on_each_member's_sign": {"agree": 2, "disagree": 0}, "on_each_pair's_order": {"agree": 1, "disagree": 0}, "mean_difference": -0.0505, "mean_absolute_difference_as_percent_of_the_mean_size": 12.3, "mean_absolute_difference_in_changes_between_members_as_percent_of_their_mean_size": 9.8}, "PBEsol against r²SCAN+rVV10": {"on_each_member's_sign": {"agree": 2, "disagree": 0}, "on_each_pair's_order": {"agree": 1, "disagree": 0}, "mean_difference": -0.029, "mean_absolute_difference_as_percent_of_the_mean_size": 7.1, "mean_absolute_difference_in_changes_between_members_as_percent_of_their_mean_size": 2.6}, "LDA against r²SCAN+rVV10": {"on_each_member's_sign": {"agree": 2, "disagree": 0}, "on_each_pair's_order": {"agree": 1, "disagree": 0}, "mean_difference": -0.252, "mean_absolute_difference_as_percent_of_the_mean_size": 61.7, "mean_absolute_difference_in_changes_between_members_as_percent_of_their_mean_size": 35.2}, "one-shot HSE06 against r²SCAN+rVV10": {"on_each_member's_sign": {"agree": 2, "disagree": 0}, "on_each_pair's_order": {"agree": 1, "disagree": 0}, "mean_difference": 0.003, "mean_absolute_difference_as_percent_of_the_mean_size": 16.1, "mean_absolute_difference_in_changes_between_members_as_percent_of_their_mean_size": 17.2}}}, {"quantity": "the film's energy over the compound's usual crystal, against free H2O at 0 K, in meV per cation", "methods_and_checks": ["Single points, in VASP unless another code is named, on r²SCAN+rVV10 structures that the learned potential PET-MAD searched, at 0 K with static nuclei. One-shot HSE06 is HSE06's energy and levels on r²SCAN+rVV10's orbitals, without self-consistency. r²SCAN+rVV10's adsorption energies of water, with no vibrations, against 10 heats measured on oxides' powders: 39% off on average (our mark is 25%), and 10 are too large in size; the changes between them are 59% off (mark 50%), and 26 of 33 go the right way. This missed our marks. r²SCAN+rVV10's adsorption energies of water and ammonia, with no vibrations, against 6 from thermal desorption off single faces of TiO2 and MgO: 24% off on average (our mark is 25%), and 5 are too large in size; the changes between them are 40% off (mark 50%), and 6 of 6 go the right way. This met our marks. r²SCAN+rVV10's surface energies with water, against 7 measured on powders: 62% off on average (our mark is 25%), and 0 are too large in size; the changes between them are 92% off (mark 50%), and 13 of 17 go the right way. This missed our marks. A search with twice the effort, from another seed, found a lower form, by over 0.02 J/m², in 3 of 34 films with an ending or moved ions that keep their phase. The largest gain was 0.09 J/m², or 8% of their mean surface energy. The records give the forms so found, but a film with no such start may have missed as much."], "members": [{"member": "2 × (H2O taken up) on each face", "r²SCAN+rVV10": -8.1, "r²SCAN": -36.4, "PBEsol": -14.0, "LDA": -45.8, "one-shot HSE06": -28.4, "HSE06": -28.5}, {"member": "4 × (H2O taken up) on each face", "note": "Some of its molecules are on no cation, and its levels depend on how those are turned, so they aren't compared.", "r²SCAN+rVV10": -256.2, "r²SCAN": -260.5, "PBEsol": -268.6, "LDA": -381.2, "one-shot HSE06": -234.0}], "agreement": {"margin": 3.0, "all methods": {"on_each_member's_sign": {"agree": 2, "disagree": 0}, "on_each_pair's_order": {"agree": 1, "disagree": 0}}, "r²SCAN against r²SCAN+rVV10": {"on_each_member's_sign": {"agree": 2, "disagree": 0}, "on_each_pair's_order": {"agree": 1, "disagree": 0}, "mean_difference": -16.3, "mean_absolute_difference_as_percent_of_the_mean_size": 12.3, "mean_absolute_difference_in_changes_between_members_as_percent_of_their_mean_size": 9.7}, "PBEsol against r²SCAN+rVV10": {"on_each_member's_sign": {"agree": 2, "disagree": 0}, "on_each_pair's_order": {"agree": 1, "disagree": 0}, "mean_difference": -9.15, "mean_absolute_difference_as_percent_of_the_mean_size": 6.9, "mean_absolute_difference_in_changes_between_members_as_percent_of_their_mean_size": 2.6}, "LDA against r²SCAN+rVV10": {"on_each_member's_sign": {"agree": 2, "disagree": 0}, "on_each_pair's_order": {"agree": 1, "disagree": 0}, "mean_difference": -81.3, "mean_absolute_difference_as_percent_of_the_mean_size": 61.6, "mean_absolute_difference_in_changes_between_members_as_percent_of_their_mean_size": 35.2}, "one-shot HSE06 against r²SCAN+rVV10": {"on_each_member's_sign": {"agree": 2, "disagree": 0}, "on_each_pair's_order": {"agree": 1, "disagree": 0}, "mean_difference": 0.95, "mean_absolute_difference_as_percent_of_the_mean_size": 16.1, "mean_absolute_difference_in_changes_between_members_as_percent_of_their_mean_size": 17.1}}}, {"quantity": "the energy of the change from the bare film, against free H2O at 0 K, in eV for each (H2O taken up)", "methods_and_checks": ["Single points, in VASP unless another code is named, on r²SCAN+rVV10 structures that the learned potential PET-MAD searched, at 0 K with static nuclei. One-shot HSE06 is HSE06's energy and levels on r²SCAN+rVV10's orbitals, without self-consistency. r²SCAN+rVV10's adsorption energies of water, with no vibrations, against 10 heats measured on oxides' powders: 39% off on average (our mark is 25%), and 10 are too large in size; the changes between them are 59% off (mark 50%), and 26 of 33 go the right way. This missed our marks. r²SCAN+rVV10's adsorption energies of water and ammonia, with no vibrations, against 6 from thermal desorption off single faces of TiO2 and MgO: 24% off on average (our mark is 25%), and 5 are too large in size; the changes between them are 40% off (mark 50%), and 6 of 6 go the right way. This met our marks. r²SCAN+rVV10's surface energies with water, against 7 measured on powders: 62% off on average (our mark is 25%), and 0 are too large in size; the changes between them are 92% off (mark 50%), and 13 of 17 go the right way. This missed our marks. A search with twice the effort, from another seed, found a lower form, by over 0.02 J/m², in 3 of 34 films with an ending or moved ions that keep their phase. The largest gain was 0.09 J/m², or 8% of their mean surface energy. The records give the forms so found, but a film with no such start may have missed as much."], "members": [{"member": "2 × (H2O taken up) on each face", "r²SCAN+rVV10": -1.73, "r²SCAN": -1.599, "PBEsol": -1.44, "LDA": -1.758, "one-shot HSE06": -1.458, "HSE06": -1.459}, {"member": "4 × (H2O taken up) on each face", "note": "Some of its molecules are on no cation, and its levels depend on how those are turned, so they aren't compared.", "r²SCAN+rVV10": -1.361, "r²SCAN": -1.248, "PBEsol": -1.229, "LDA": -1.549, "one-shot HSE06": -1.14}], "agreement": {"margin": 0.03, "all methods": {"on_each_member's_sign": {"agree": 2, "disagree": 0}, "on_each_pair's_order": {"agree": 1, "disagree": 0}}, "r²SCAN against r²SCAN+rVV10": {"on_each_member's_sign": {"agree": 2, "disagree": 0}, "on_each_pair's_order": {"agree": 1, "disagree": 0}, "mean_difference": 0.122, "mean_absolute_difference_as_percent_of_the_mean_size": 7.9, "mean_absolute_difference_in_changes_between_members_as_percent_of_their_mean_size": 4.9}, "PBEsol against r²SCAN+rVV10": {"on_each_member's_sign": {"agree": 2, "disagree": 0}, "on_each_pair's_order": {"agree": 1, "disagree": 0}, "mean_difference": 0.211, "mean_absolute_difference_as_percent_of_the_mean_size": 13.7, "mean_absolute_difference_in_changes_between_members_as_percent_of_their_mean_size": 42.8}, "LDA against r²SCAN+rVV10": {"on_each_member's_sign": {"agree": 2, "disagree": 0}, "on_each_pair's_order": {"agree": 1, "disagree": 0}, "mean_difference": -0.108, "mean_absolute_difference_as_percent_of_the_mean_size": 7.0, "mean_absolute_difference_in_changes_between_members_as_percent_of_their_mean_size": 43.4}, "one-shot HSE06 against r²SCAN+rVV10": {"on_each_member's_sign": {"agree": 2, "disagree": 0}, "on_each_pair's_order": {"agree": 1, "disagree": 0}, "mean_difference": 0.247, "mean_absolute_difference_as_percent_of_the_mean_size": 15.9, "mean_absolute_difference_in_changes_between_members_as_percent_of_their_mean_size": 13.8}}}]}